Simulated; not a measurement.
{"formula": "Rb3NiO3", "space_group": "Cmcm", "property": "refractive index and optical absorption", "method": {"name": "r²SCAN+U by independent particles, moved to HSE06's gap, without excitons, local fields, phonons or spin–orbit coupling", "program": "dft", "known_error": "We have no test on magnets, and in our tests on 54 other crystals with direct gaps over 1.2 eV, it missed the refractive index measured below the gap by 3% on average."}, "notes": ["In a magnet one shift for all transitions is crude, and those within an ion's own shell, which colour many such crystals, are missing.", "The onsets share the error of HSE06's gap. In our tests on 44 magnetic insulators of 3d metals, HSE06 missed the measured gap, mostly an edge of absorption, by 0.7 eV on average, and was usually too wide.", "The remaining notes are on the crystal's structure and ground state.", "In our tests on oxides, the gap in r²SCAN with a U missed measured ones by 0.5 eV on average, and was about as often too wide as too narrow.", "r²SCAN+U can choose the wrong magnetic order, or give one to a crystal that really has none."], "caution": "Some of these results are doubtful; see the notes after them.", "structure": {"cell": {"a": 9.236, "b": 11.271, "c": 5.789}, "sites": [["Rb", "4c", 0, 0.1063, 0.25], ["Rb", "8g", 0.2061, 0.3829, 0.25], ["Ni", "4c", 0, 0.7007, 0.25], ["O", "4c", 0, 0.8632, 0.25], ["O", "8g", 0.1731, 0.6392, 0.25]], "relaxed_in": "r²SCAN+U (U = 2.4 eV on Ni)", "starting_structure": "a calculated one from the Alexandria database"}, "values": {"refractive_index_at_long_wavelengths": 1.77, "electronic_permittivity": 3.14, "refractive_index_at_589_nm": 1.86, "refractive_index_at_589_nm_by_polarisation": {"along a": 2.03, "along b": 1.89, "along c": 1.63}, "birefringence_at_long_wavelengths": 0.291, "birefringence_at_589_nm": 0.4, "abbe_number": 8.0, "onset_of_direct_absorption_at_1_per_μm_eV": 2.84, "onset_above_band_gap_eV": 0.03, "onset_of_direct_absorption_at_10_per_μm_eV": 2.84, "direct_absorption_at_589_nm_per_μm": 0, "efficiency_of_an_ideal_solar_cell_0.5_μm_thick_by_direct_absorption_percent": 4.9}, "ground_state": {"method": "r²SCAN+U", "program": "dft", "energy_above_hull_meV_per_atom": 30, "magnetic_order": "antiferromagnetic"}, "notes_on_the_results": {"notes": ["Every transition is moved up by 1.19 eV, which makes the least direct gap 2.84 eV, as in HSE06. The band gap in HSE06 is 2.81 eV, and without phonons nothing is absorbed between the two.", "The transition across r²SCAN+U's least direct gap is weak: its Kane energy 2|p|²/m is 0.02 eV, as a mean over polarisations (0.07 along a, 0.00 along b and 0.00 along c). Several states lie at each end, and the Kane energy is summed over those at one end. The first transition at that point whose mean Kane energy is 1 eV or more lies 1.69 eV higher. But absorption is strong just above that gap, so the transition across the least direct gap doesn't describe the edge.", "Some polarisation reaches 1 per μm at 2.84 eV, and at 3.47 eV all of them do, a spread of 0.63 eV. By axis, it is first reached at 2.84 eV along a, 2.99 eV along b and 3.47 eV along c. In between, the strongest absorption falls back to 0.04 per μm, at 3.18 eV.", "Up to 10 eV, the mean ε₂, smoothed by 0.1 eV, has 8 peaks, of which the lowest in energy and the most prominent are 2.5 at 3.5 eV, 2.8 at 4.5 eV, 2.8 at 5.2 eV and 2.2 at 6.2 eV.", "Sunlight (AM1.5G) offers 3.1 mA/cm² above the band gap of 2.81 eV, of which a film 500 nm thick on a mirror, with no reflection at its front, absorbs 2.1. With only the radiative loss of a perfect absorber with that gap, a film's efficiency would be 4.9%.", "The order of its spins splits polarisations that the given structure makes alike, so the spread of the onsets is unsure, and the birefringence may owe something to that order.", "The remaining notes are on the crystal's structure and ground state.", "The crystal lies 30 meV per atom above another structure of this formula, one built by analogy with a form of Rb₃MnO₃, in space group C2/m."]}, "run_times": {"this_property": ["HSE06 single point with band energies (28 atoms, 12 k-points, bands at 4 k-points, spin-polarised): 1.9 min on 32 vCPUs (Intel Xeon).", "r²SCAN+U single point with independent-particle optics (28 atoms, 64 k-points, 260 bands, k·p interpolation between the k-points, spin-polarised): 3.8 min on 16 vCPUs (Intel Xeon).", "r²SCAN+U single point with independent-particle optics (28 atoms, 64 k-points, 1 k-point for the optics, 66 empty bands, spin-polarised): 97 s on 16 vCPUs (Intel Xeon).", "Together these used 2.4 vCPU-hours."]}}